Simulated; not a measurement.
{"formula": "Rb2KCo2F7", "space_group": "Imm2", "property": "band gap", "method": {"name": "HSE06, without phonons or spin–orbit coupling", "program": "dft", "known_error": "In our tests on 44 magnetic insulators of 3d metals, HSE06 missed the measured gap, mostly an edge of absorption, by 0.7 eV on average, and was usually too wide."}, "notes": ["Whether the gap is direct is judged in the zone of the magnetic cell, which is twice as large as the crystal's primitive cell and folds its bands.", "Excitations within a partly filled d shell can absorb light far below this gap.", "The remaining notes are on the crystal's structure and ground state.", "r²SCAN+U can choose the wrong magnetic order, or give one to a crystal that really has none.", "With a U, an order of the d orbitals can distort a crystal far more than it really does."], "values": {"band_gap_eV": 5.11, "gap_type": "direct", "least_direct_gap_eV": 5.11, "sizes_of_the_largest_moments_within_atomic_spheres_μB": {"Co": 2.64}}, "structure": {"cell": {"a": 4.104, "b": 21.818, "c": 4.104}, "sites": [["Rb", "4d", 0, 0.1841, 0], ["K", "2a", 0, 0, 0.0055], ["Co", "4d", 0, 0.407, 0.0014], ["F", "2b", 0, 0.5, 0.9976], ["F", "4d", 0, 0.0911, 0.5021], ["F", "4d", 0, 0.3138, 0.0034], ["F", "4d", 0, 0.4088, 0.5015]], "relaxed_in": "r²SCAN+U (U = 2.3 eV on Co)", "starting_structure": "a calculated one from the Alexandria database"}, "ground_state": {"method": "r²SCAN+U", "program": "dft", "energy_above_hull_meV_per_atom": 0, "band_gap_eV": 3.92, "magnetic_order": "antiferromagnetic"}, "notes_on_the_results": {"notes": ["The remaining notes are on the crystal's structure and ground state.", "The crystal's structure is within 0.1 Å of space group I4/mmm.", "The crystal's relaxation began in space group I4/mmm with 12 atoms in the primitive cell, and didn't keep that symmetry."]}, "run_times": {"this_property": ["HSE06 single point with band energies (24 atoms, 16 k-points, bands at 5 k-points, spin-polarised): 2.5 min on 16 vCPUs (AMD EPYC)."]}}